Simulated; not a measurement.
{"formula": "LiVO(AsO4)", "space_group": "Pnma", "property": "magnetic ordering temperature, exchange couplings and magnons", "method": {"name": "r²SCAN+U (U = 1 eV on V) fit to collinear orders' energies, with a classical Monte Carlo", "program": "The DFT code and UppASD 6.0.2", "known_error": "On oxides and fluorides with a U it was mostly too low, and came within a quarter of the measured ordering temperature for 7 of 9 in our first test but only 1 of 11 in a second, where it gave 0.1 to 2 times the measured one, and it was far too high for a ferromagnetic iodide."}, "notes": ["These values belong to the calculated collinear order, which may well not be the real one, and another order would have others.", "The couplings are from the energies of collinear orders, with the relaxed crystal held. 15 runs were made, in cells of up to 64 atoms. The k-meshes have 16 to 36 points.", "The model leaves out anisotropy, which can hold a collinear order against a small gain.", "The Curie–Weiss temperature is much rougher than an ordering temperature, and can have the wrong sign where couplings compete.", "A coupling's neighbours are the number of such pairs that an atom of its first site has, on average.", "With the same couplings, quantum spins S would have mean-field and Curie–Weiss temperatures (S + 1)/S times as large as these classical ones.", "With a U the couplings and magnons may still be too strong. Classical spins order too low, which can hide that in the temperature.", "The remaining notes are on the crystal's structure and ground state.", "r²SCAN+U can choose the wrong magnetic order, or give one to a crystal that really has none.", "A U can give moments to a compound with one d electron that really has none, as it does the metal SrVO₃, and VO₂, whose ions really pair."], "caution": "Some of these results are doubtful; see the notes after them.", "values": {"neel_temperature_K": null, "mean_field_temperature_K": null, "curie_weiss_temperature_K": -8.8, "model_keeps_the_order": false, "magnon_bandwidth_meV": null, "mean_spins_with_what_they_induce_μB": {"V": 1.0}, "chief_couplings": [{"pair": "V–V", "distance_Å": 3.78, "neighbours": 2, "spins": "parallel", "J_meV": 0.26}, {"pair": "V–V", "distance_Å": 5.07, "neighbours": 4, "spins": "opposed", "J_meV": 0.12}, {"pair": "V–V", "distance_Å": 5.35, "neighbours": 2, "spins": "opposed", "J_meV": -1.44}, {"pair": "V–V", "distance_Å": 6.47, "neighbours": 2, "spins": "parallel", "J_meV": -0.23}, {"pair": "V–V", "distance_Å": 6.79, "neighbours": 2, "spins": "opposed", "J_meV": 0.02}]}, "structure": {"cell": {"a": 7.525, "b": 6.472, "c": 7.457}, "sites": [["Li", "4a", 0, 0, 0], ["V", "4c", 0.1723, 0.25, 0.2739], ["As", "4c", 0.3758, 0.25, 0.874], ["O", "4c", 0.0626, 0.25, 0.5055], ["O", "4c", 0.1885, 0.25, 1.0009], ["O", "4c", 0.3828, 0.25, 0.3313], ["O", "8d", 0.1266, 0.5451, 0.2346]], "relaxed_in": "r²SCAN+U (U = 1 eV on V)", "starting_structure": "a measured one from the Crystallography Open Database"}, "ground_state": {"method": "r²SCAN+U", "program": "dft", "energy_above_hull_meV_per_atom": 0, "magnetic_order": "antiferromagnetic"}, "notes_on_the_results": {"notes": ["They are fitted to E = −Σ J e·e over pairs of unit vectors, so a positive J favours parallel spins. There are 7 couplings, out to 7.2 Å, which take in those of longer bonds. Of the couplings, 2 are too small to tell from none, and taken as none. The fit misses the energies by 0.01 meV per spin, where those energies span 3.4 meV per spin.", "All of one atom's couplings add up to: V +2.40 meV. In such a sum each counts as positive where it favours this order. In the model, parallel spins lie 2.3 meV per spin above this order, with the structure held.", "Cooled in UppASD, the model ends in a spiral or canted state, 0.05 meV per spin below this order. That gain is 4.3% of the cooled state's energy. In that state the V–V pairs at 3.78 Å that are parallel in this order have a mean cosine of +0.22, and the V–V pairs at 5.07 Å that are opposed in this order have a mean cosine of −0.05.", "In a classical Monte Carlo (UppASD) the cooled state orders at 1.5 K, against 9.7 K in mean field. Since that state isn't the collinear order that was calculated, neither of its temperatures is given as a value."]}, "run_times": {"this_property": ["r²SCAN+U single point, 15 runs (spin-polarised): from 11 s (32 atoms, 36 k-points) to 30 s (64 atoms, 18 k-points) on 16 vCPUs (AMD EPYC), summing to 5.0 min.", "UppASD, classical Heisenberg Monte Carlo temperature scan with the model's ground state (4 spins and 24 couplings per cell, supercells of some thousands of spins): 43 s on 16 vCPUs (AMD EPYC).", "Together these used 92 vCPU-minutes."]}}